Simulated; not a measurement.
{"formula": "MoS2", "space_group": "P6_3/mmc", "property": "quasiparticle band gap", "method": {"name": "G₀W₀ from r²SCAN, without phonons or spin–orbit coupling, but for the values that name the coupling", "program": "dft", "known_error": "In our tests on nine chalcogenides, nitrides and silicides of early transition metals, G₀W₀ from r²SCAN missed the measured gap by 0.15 eV on average, and was usually too wide."}, "notes": ["For the gap with spin–orbit coupling, each band edge is moved as the coupling moves it in r²SCAN.", "The DFT code gives the quasiparticle levels, and our own scripts extrapolate them in plane waves and k-points and interpolate them onto a denser mesh of k-points.", "Coordinates of k are in the reciprocal axes of the conventional cell."], "values": {"band_gap_eV": 1.4, "gap_type": "indirect", "valence_top_at": "Γ", "conduction_bottom_at": "near k = (0.18, 0.18, 0)", "least_direct_gap_eV": 2.05, "least_direct_gap_at": "K", "numerical_error_eV": 0.07, "quasiparticle_weight_at_valence_top": 0.75, "quasiparticle_weight_at_conduction_bottom": 0.76, "gap_between_the_same_states_in_r²SCAN_eV": 1.03, "gap_between_the_same_states_with_bare_exchange_eV": 5.7, "band_gap_with_spin_orbit_eV": 1.4, "least_direct_gap_with_spin_orbit_eV": 2.01}, "structure": {"cell": {"a": 3.173, "c": 12.435}, "sites": [["Mo", "2c", "1/3", "2/3", 0.25], ["S", "4f", "1/3", "2/3", 0.6249]], "relaxed_in": "r²SCAN+rVV10", "starting_structure": "a measured one from the Crystallography Open Database"}, "ground_state": {"method": "r²SCAN+rVV10", "program": "dft", "energy_above_hull_meV_per_atom": 0, "band_gap_eV": 1.01, "magnetic_order": "none"}, "notes_on_the_results": {"notes": ["G₀W₀ starts from r²SCAN without rVV10, whose gap on this structure is 1.03 eV.", "On 243 k-points, with the screening and the empty bands cut off at 100 eV, G₀W₀'s gap is an unconverged 1.32 eV. Extrapolating the mesh, from 98 and 243 points, changes that by 0.00 eV. Extrapolating the basis, by runs with harder PAW files and cutoffs of up to 400 eV on a coarser mesh, and by a remainder that is fitted to higher cutoffs in small cells, changes it by +0.08 eV. An edge lies between the mesh's points, where the correction is interpolated. The numerical error is about ±0.07 eV, mostly from the basis.", "Spin–orbit coupling changes r²SCAN's gap by under 0.02 eV."]}, "run_times": {"this_property": ["G₀W₀@r²SCAN quasiparticle energies with their ground state, 4 runs (6 atoms): from 6 s (9 k-points, 272 bands, 100 eV screening cutoff) to 4.5 min (9 k-points, 1,058 bands, 260 eV screening cutoff) on 4 vCPUs (Intel Xeon), summing to 9.2 min.", "G₀W₀@r²SCAN quasiparticle energies with their ground state, 2 runs (6 atoms): 3.2 min (243 k-points, 272 bands, 100 eV screening cutoff) and 4.5 min (9 k-points, 1,996 bands, 400 eV screening cutoff) on 16 vCPUs (Intel Xeon).", "r²SCAN+rVV10 single point with band energies, 2 runs (6 atoms, 98 k-points): 4 s (bands at 3 k-points) and 6 s (bands at 37 k-points) on 4 vCPUs.", "r²SCAN single point, 2 runs (6 atoms): 2 s (98 k-points) and 8 s (432 k-points) on 4 vCPUs (Intel Xeon).", "r²SCAN single point with band energies, 4 runs (6 atoms, 98 k-points): from 2 s (bands at 21 k-points) to 5 s (bands at 79 k-points) on 4 vCPUs (Intel Xeon), summing to 11 s.", "r²SCAN+SOC single point with band energies (6 atoms, 98 k-points, with a search for the band edges): 18 s on 16 vCPUs (Intel Xeon).", "Together these used 2.8 vCPU-hours."]}}